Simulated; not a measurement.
{"material": "amorphous Si₅₀Ca₂₃La₂₀Al₇ oxynitride with 37% N", "family": "silicate glasses and oxynitrides", "design": {"base": "Si", "second": "Al", "second_percent": 7, "third": "La", "third_percent": 20, "fourth": "Ca", "fourth_percent": 23, "nitrogen": 37}, "nominal_atomic_percent": {"Al": 2.94, "Ca": 9.66, "La": 8.4, "N": 21.45, "O": 36.53, "Si": 21.01}, "method": "One cell of this glass, which learned potentials quenched from the melt and DFT then relaxed. One cell's values scatter about the glass's. Springs kept the hot anions from pairing. So fast a quench leaves more disorder than a real glass has, and the composition may really crystallise or unmix. VASP then calculated the cells in r²SCAN+rVV10 at one k-point, without spin. A cell counts as relaxed if no force is over 0.15 eV/Å. A learned potential proposes how the ions follow a strain or a field, and directions in which it slides are pinned. That can leave one cell's modulus a fifth too high. The moduli are Voigt's averages, an upper bound. Neighbours are counted within 1.32 times the cation's usual distance to its three nearest anions, and their means are over the cations. The mean bond length averages each kind of bond's median. The formation energy is from the elements' crystals and molecules, whose runs had their own cutoff and k-meshes, with no correction. The electrons' responses are plain r²SCAN's. The spectrum is of independent electrons on a finer mesh, with the empty bands raised by HSE06's shift. Tauc's line is fitted where α is 30,000 to 200,000 per cm, and no gap is given where it ends well below the cells' lowest transitions. The index is at 633 nm, from ε∞ in a finite field, with that spectrum's dispersion.", "check_against_measurements": {"summary": "Against measurements on dense films and bulk glasses of oxides and oxynitrides, this method's mean error, and its root-mean-square error in a change, were: density 1% low and 5% (45 cases); Young's modulus 18% low and 21% (29 cases); index 1% high and 3% (34 cases); dielectric constant κ 3% low and 37% (76 cases); Tauc gap 13% low and 23% (31 cases, and 1 with no value). Over amorphous materials of all sorts, they were 1% high and 2% for 50 bond lengths, and 1% high and 13% for 53 coordination numbers. No formation energy or thermal conductivity was compared.", "properties": {"density": {"bar": "met", "least_change_taken_as_resolved": "12%"}, "Young's modulus": {"bar": "missed, with an error in a change of 21% (23% among films), against a bar of 11% and 64% for predicting no change", "least_change_taken_as_resolved": "26%"}, "refractive index": {"bar": "missed, with an error in a change of 4.1% among films, against a bar of 3.5% and 19% for predicting no change", "least_change_taken_as_resolved": "7%"}, "dielectric constant κ": {"bar": "missed, with an error in a change of 37% (45% among films), against a bar of 15% and 90% for predicting no change", "least_change_taken_as_resolved": "45%"}, "Tauc gap": {"bar": "missed, with an error in a change of 23%, against a bar of 9% and 39% for predicting no change", "least_change_taken_as_resolved": "26%"}, "mean bond length": {"bar": "missed, with an error in a change of 2.7% among films, against a bar of 2% and 22% for predicting no change", "least_change_taken_as_resolved": "4%"}, "mean coordination number": {"bar": "missed, with an error in a change of 13% (15% among films), against a bar of 10% and 69% for predicting no change", "least_change_taken_as_resolved": "17%"}}}, "atoms_in_the_cell": {"Al": 3, "Ca": 10, "La": 9, "N": 22, "O": 37, "Si": 21}, "density_g_per_cm3": 3.88, "youngs_modulus_gpa": 107.185, "mean_coordination": 5.163, "mean_bond_length_angstrom": 2.149, "formation_energy_ev_per_atom": -2.535, "bulk_modulus_gpa": 94.21, "shear_modulus_gpa": 40.899, "failures": [], "structure_from_the_learned_potential": {"cubic_cell_side_angstrom": 11.144, "positions_angstrom": {"Al": [[10.148, 10.338, 5.001], [5.879, 1.716, 6.067], [4.167, 7.299, 10.077]], "Ca": [[10.783, 9.397, 1.617], [1.837, 4.633, 2.274], [4.906, 5.248, 7.587], [10.428, 5.656, 6.706], [7.111, 5.305, 5.311], [7.843, 3.504, 1.771], [6.296, 11.034, 2.572], [8.328, 8.306, 3.774], [9.206, 9.302, 9.196], [9.007, 6.48, 0.042]], "La": [[0.214, 1.51, 7.139], [3.521, 9.677, 1.433], [5.786, 6.415, 2.082], [2.795, 9.919, 5.304], [1.865, 4.734, 9.562], [1.073, 1.347, 0.49], [5.709, 10.836, 9.243], [7.672, 2.518, 8.282], [2.313, 4.338, 5.67]], "N": [[4.619, 9.55, 3.504], [1.88, 8.876, 7.487], [9.338, 2.23, 3.373], [0.947, 2.435, 2.897], [10.094, 0.513, 0.821], [10.431, 7.408, 2.913], [8.887, 2.836, 10.619], [3.91, 1.281, 1.593], [5.741, 9.155, 6.025], [0.379, 0.429, 5.002], [0.01, 8.727, 5.287], [2.278, 5.834, 7.437], [1.369, 6.183, 4.457], [2.218, 0.472, 7.918], [3.794, 7.532, 5.185], [2.258, 7.296, 9.743], [4.885, 1.501, 7.609], [7.092, 9.223, 8.052], [5.309, 1.83, 4.249], [5.091, 7.911, 0.33], [4.451, 7.63, 8.238], [7.758, 1.168, 1.468]], "O": [[9.797, 3.666, 8.121], [0.378, 2.581, 9.691], [7.098, 0.48, 6.597], [10.636, 8.012, 10.689], [4.701, 4.408, 5.462], [8.49, 9.756, 5.54], [8.109, 0.428, 9.78], [0.011, 3.43, 5.342], [1.628, 8.558, 0.844], [3.658, 3.425, 3.323], [5.891, 10.358, 0.372], [6.868, 5.313, 0.172], [9.21, 5.899, 4.811], [0.993, 9.882, 9.81], [6.617, 6.596, 7.066], [1.904, 8.407, 3.475], [6.259, 4.326, 3.313], [10.483, 7.66, 7.765], [6.915, 3.166, 6.245], [2.627, 3.465, 0.456], [6.349, 7.274, 4.196], [5.312, 3.287, 0.249], [10.649, 4.583, 2.947], [6.235, 4.098, 9.008], [10.669, 4.988, 10.279], [2.538, 3.073, 7.807], [1.296, 10.95, 2.371], [7.782, 8.396, 10.695], [4.378, 5.455, 10.124], [10.587, 10.315, 7.296], [3.617, 1.73, 9.994], [2.795, 0.971, 4.151], [3.438, 6.278, 2.655], [7.091, 8.721, 2.01], [9.424, 10.56, 3.261], [3.556, 9.956, 9.634], [8.427, 5.811, 2.244]], "Si": [[9.704, 5.898, 3.24], [1.077, 8.306, 10.504], [1.184, 0.901, 3.599], [2.23, 10.136, 8.727], [3.922, 2.443, 0.333], [6.536, 8.836, 0.477], [5.748, 4.577, 10.449], [9.214, 0.87, 2.373], [2.812, 7.029, 3.947], [5.172, 8.371, 4.603], [2.69, 7.388, 7.989], [5.139, 3.567, 4.152], [10.726, 3.075, 3.739], [5.948, 8.037, 7.41], [0.129, 8.827, 7.001], [10.162, 3.527, 9.767], [3.891, 1.745, 3.219], [7.193, 9.993, 6.502], [0.496, 7.635, 4.075], [3.37, 1.711, 8.26], [8.677, 1.186, 0.005]]}}, "structure_relaxed_by_dft": {"cubic_cell_side_angstrom": 11.13, "positions_angstrom": {"Al": [[10.141, 10.347, 4.976], [5.874, 1.692, 6.055], [4.157, 7.286, 10.087]], "Ca": [[10.743, 9.393, 1.587], [1.821, 4.627, 2.284], [4.887, 5.233, 7.576], [10.434, 5.628, 6.682], [7.114, 5.306, 5.302], [7.835, 3.506, 1.761], [6.303, 11.022, 2.548], [8.317, 8.3, 3.777], [9.203, 9.301, 9.202], [8.99, 6.454, 0.022]], "La": [[0.198, 1.519, 7.149], [3.496, 9.667, 1.436], [5.792, 6.416, 2.1], [2.744, 9.925, 5.321], [1.882, 4.715, 9.56], [1.07, 1.325, 0.472], [5.708, 10.808, 9.195], [7.68, 2.535, 8.247], [2.3, 4.303, 5.658]], "N": [[4.627, 9.536, 3.492], [1.876, 8.856, 7.485], [9.321, 2.236, 3.343], [0.945, 2.442, 2.9], [10.077, 0.514, 0.796], [10.435, 7.414, 2.905], [8.868, 2.848, 10.585], [3.89, 1.261, 1.573], [5.74, 9.159, 6.036], [0.394, 0.437, 5.005], [0.03, 8.746, 5.274], [2.314, 5.808, 7.433], [1.361, 6.182, 4.485], [2.213, 0.454, 7.88], [3.797, 7.542, 5.23], [2.255, 7.288, 9.727], [4.869, 1.524, 7.596], [7.128, 9.183, 8.044], [5.302, 1.813, 4.238], [5.064, 7.92, 0.358], [4.456, 7.634, 8.253], [7.749, 1.182, 1.436]], "O": [[9.816, 3.701, 8.115], [0.373, 2.554, 9.684], [7.082, 0.472, 6.644], [10.605, 7.994, 10.67], [4.695, 4.402, 5.45], [8.488, 9.768, 5.523], [8.114, 0.436, 9.735], [11.116, 3.427, 5.337], [1.601, 8.556, 0.846], [3.654, 3.408, 3.31], [5.912, 10.362, 0.345], [6.86, 5.292, 0.199], [9.209, 5.93, 4.802], [0.971, 9.858, 9.794], [6.598, 6.575, 7.057], [1.936, 8.382, 3.472], [6.263, 4.312, 3.308], [10.473, 7.632, 7.733], [6.917, 3.144, 6.205], [2.623, 3.472, 0.477], [6.346, 7.274, 4.209], [5.308, 3.254, 0.23], [10.637, 4.592, 2.945], [6.239, 4.105, 8.993], [10.7, 4.972, 10.31], [2.467, 3.041, 7.765], [1.263, 10.926, 2.382], [7.756, 8.356, 10.668], [4.376, 5.444, 10.133], [10.586, 10.302, 7.315], [3.552, 1.768, 9.96], [2.79, 0.96, 4.137], [3.467, 6.21, 2.728], [7.1, 8.724, 2.001], [9.413, 10.559, 3.245], [3.534, 9.989, 9.648], [8.41, 5.826, 2.248]], "Si": [[9.7, 5.914, 3.229], [1.064, 8.279, 10.489], [1.175, 0.91, 3.593], [2.214, 10.123, 8.715], [3.902, 2.433, 0.327], [6.526, 8.829, 0.469], [5.747, 4.562, 10.442], [9.198, 0.875, 2.348], [2.826, 7.004, 3.997], [5.162, 8.373, 4.621], [2.705, 7.373, 7.972], [5.137, 3.551, 4.146], [10.702, 3.08, 3.73], [5.953, 8.024, 7.417], [0.132, 8.815, 6.99], [10.159, 3.529, 9.764], [3.89, 1.727, 3.202], [7.204, 9.973, 6.511], [0.509, 7.637, 4.067], [3.342, 1.706, 8.236], [8.669, 1.2, 11.109]]}}, "run_times": ["melt and quench on the learned potential PET-MAD-S 1.6 (with VASP's single points, to correct its pressure), 6 runs (98 to 102 atoms): 6,289 to 9,777 s each on 4 vCPUs (AMD EPYC).", "r²SCAN+rVV10 relaxation in VASP, 6 runs (98 to 102 atoms): 465 to 2,640 s each on 16 vCPUs (AMD EPYC).", "r²SCAN response to a field in VASP, 4 runs (98 to 102 atoms): 1,716 to 4,133 s each on 16 vCPUs (AMD EPYC).", "r²SCAN+rVV10 force constants in VASP, 4 runs (98 to 102 atoms): 547 to 2,097 s each on 16 vCPUs (AMD EPYC, Intel Xeon).", "r²SCAN+rVV10 elastic constants in VASP, 6 runs (98 to 102 atoms): 913 to 1,503 s each on 16 vCPUs (AMD EPYC, Intel Xeon).", "HSE06 levels in VASP, 4 runs (98 to 102 atoms): 241 to 409 s each on 16 vCPUs (AMD EPYC).", "r²SCAN optical spectrum in VASP, 4 runs (98 to 102 atoms): 851 to 1,090 s each on 16 vCPUs (AMD EPYC)."]}